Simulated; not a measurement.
{"material": "A free film of polar orthorhombic (Pca2₁) Hf0.5Zr0.5O2 with (101) faces, 16 layers of cations thick, at its crystal's own lattice, bare", "series": ["A free film of polar orthorhombic (Pca2₁) Hf0.5Zr0.5O2 with (101) faces, at its crystal's own lattice, bare. What changes is the thickness.", "A free film of a compound in the phase polar orthorhombic (Pca2₁) with (101) faces, 16 layers of cations thick, at its crystal's own lattice, bare. What changes is the compound.", "A free film of Hf0.5Zr0.5O2 with faces that come from the fluorite cube's {110}, 16 layers of cations thick, at its crystal's own lattice, bare. What changes is the phase and its face."], "method": "Plane-wave PAW DFT in VASP 6.6.1, with static nuclei and a 600 eV cutoff, on a neutral periodic film of Zr16Hf16O64 with 14 Å of vacuum and a dipole correction. It was cut from the crystal's r²SCAN+rVV10 structure (indexed on a cell of 5.248, 5.039 and 5.061 Å at 90.0°, 90.2° and 90.0°), with a face of 5.039 × 7.304 Å at 90.0°. Hf and Zr fill alternate planes, which cross the film. Energies are on a 2×1 k-mesh that is shifted off Γ. Levels are on a 2×2 one with Γ, which can miss a band's edge, and so are HSE06's energies, as differences from r²SCAN+rVV10's. One-shot HSE06 is HSE06's energy and levels on r²SCAN+rVV10's orbitals, without self-consistency. There is no vibrational energy, substrate or electrode. The learned potential PET-MAD, with an electrostatic term of ours, relaxed 474 arrangements of a face on 1 cut between the layers of cations, with the inside held, and then 49 whole films. It also relaxed 15 starts made from the forms that like films take at another thickness or strain, in a smaller cell or in a like compound, or from its own with Hf and Zr exchanged. This film comes from such a start. With steps from PET-MAD, r²SCAN+rVV10 relaxed 3 structures, and this is the lowest that keeps the phase. The others ended +0.02 and -1.99 eV from it. One that only DFT keeps may have little or no barrier against leaving its phase. No larger cell was searched, and no other phase unless this film or a like one fell into it. Every atom was free, with no symmetry. The other functionals' values are single points on that structure and on its crystal's. By our own marks, a film keeps its phase if at most a twentieth of its middle layers' bonds break, as few are new, and as vectors they lie within 0.35 Å of the crystal's on average. A bond that moves by over 1.2 Å counts as broken.", "known_errors": ["r²SCAN+rVV10's bare surface energies, as means over Wulff shapes, against 17 measured on oxides, nearly all by calorimetry on powders: 28% off on average (our mark is 25%), and 7 are too large in size; the changes between them are 79% off (mark 50%), and 37 of 49 go the right way. This missed our marks. The measurements disagree too: monoclinic ZrO2 has 3.45 J/m² by its heat of solution (Radha et al., 2009), and 1.93 by that of adsorbing water (Drazin and Castro, 2015).", "r²SCAN+rVV10's shifts of the outer atoms, against 18 from diffraction on TiO2, Al2O3, MgO and ZnO: 64% off on average (our mark is 40%), and 12 are too large in size; 16 of 18 have the right sign. This missed our marks.", "The crystals' ionisation energies in HSE06, one-shot or self-consistent, against 9 from photoemission on oxides and GaN: 7% off on average (our mark is 10%), and 3 are too large in size; the changes between them are 71% off (mark 50%), and 24 of 27 go the right way. This missed our marks.", "A search with twice the effort, from another seed, found a lower form, by over 0.02 J/m², in 0 of 40 bare films that keep their phase. The largest gain was 0.00 J/m², or 0% of their mean surface energy.", "The records give the forms so found, but a film with no such start may have missed as much.", "In PBEsol, Quantum ESPRESSO's energies for each area differ from VASP's by 1.1% on average, in 82 of our bare films.", "On average over the 306 of our bare Hf0.5Zr0.5O2 films that had both, one-shot HSE06 differs from self-consistent HSE06 by 0.2% in the energy for each area, +0.05 eV (+0.6%) in the ionisation energy and +0.13 eV (+2.4%) in the gap."], "doubts": ["Some of these results are doubtful; see the notes after them."], "thickness_at_the_crystal's_density_nm": 2.91, "r²SCAN+rVV10_phase": "Of the 109 bonds that its middle has as cut, it has broken 0, and it has made 0 new. As vectors they lie 0.17 Å from the crystal's. The coordination there is 6.4. So it keeps its phase. It is only metastable, as another film that was found lies 1.99 eV a cell (62 meV per cation) lower in r²SCAN+rVV10, at the same lattice. Of the 109 bonds that that one's middle has as cut, it has broken 27, and it has made 11 new. As vectors they lie 0.73 Å from the crystal's. The coordination there is 6.8. So it has left its phase, as it was cut. Of the compound's crystals that we calculated, each turned and strained to fit, the nearest to its middle is polar orthorhombic (Pca2₁), with the atoms a root-mean-square 0.02 Å off, and the next is non-polar orthorhombic (Pbcn), at 0.41 Å. So it may be the same phase turned or shifted.", "energies": {"about": "The film's energy over that of its crystal, for the area of its two faces, so it's their mean.", "excess_energy_J_per_m2": {"r²SCAN+rVV10": 2.441, "r²SCAN": 2.165, "PBEsol": 2.051, "LDA": 2.284, "one-shot HSE06": 2.001, "spread_as_percent_of_the_main_value": 18}, "the_compound's_usual_phase": "monoclinic (P2₁/c)", "the_film's_energy_over_that_phase's_crystal_meV_per_cation": {"r²SCAN+rVV10": 389.1, "r²SCAN": 365.5, "PBEsol": 349.7, "LDA": 371.2, "one-shot HSE06": 353.4}, "its_own_crystal's_part_of_that_meV_per_cation": {"r²SCAN+rVV10": 38.7, "r²SCAN": 54.6, "PBEsol": 55.2, "LDA": 43.3, "one-shot HSE06": 66.1}}, "r²SCAN+rVV10_stress": {"about": "The film's stress beyond its crystal's, as the mean of its two faces. It's positive where a face would shrink, and x is along the cell's first axis.", "excess_stress_N_per_m": {"xx": -5.44, "yy": 0.73, "xy": -0.49}}, "r²SCAN+rVV10_polarisation": {"the_crystal's_bound_charge_by_formal_charges": "0.87 e on each face of the cell (38 μC/cm²), positive on the bottom", "cations'_mean_shift_against_the_anions_along_x_y_and_the_normal_A": {"in_the_crystal": [0.0, -0.211, -0.197], "in_the_film's_middle": [-0.001, -0.166, -0.062]}, "about_that_shift": "The film's is the crystal's, plus the mean change in each middle cation's offset from the centre of the 8 anions that are its nearest in the unstrained crystal.", "that_shift_in_the_middle_along_the_crystal's_as_percent_of_it": 57}, "levels_eV": {"the_top's_vacuum_over_the_bottom's": {"r²SCAN+rVV10": 4.01, "r²SCAN": 4.01, "PBEsol": 3.67, "LDA": 3.67}, "about_the_edges": "Against the vacuum beside each face. The film's own edges are its last filled and first empty levels, wherever in the film they lie. The crystal's edges are those of the bulk, placed by the mean potential at the middle layers' cations, so they leave out surface states and confinement.", "the_film's_own_edges": {"r²SCAN+rVV10": {"top": {"ionisation_energy": 6.61, "electron_affinity": 5.83}, "bottom": {"ionisation_energy": 2.61, "electron_affinity": 1.83}, "gap": 0.78}, "one-shot HSE06": {"top": {"ionisation_energy": 7.36, "electron_affinity": 5.45}, "bottom": {"ionisation_energy": 3.36, "electron_affinity": 1.45}, "gap": 1.91}}, "the_crystal's_edges": {"r²SCAN+rVV10": {"top": {"ionisation_energy": 8.37, "electron_affinity": 3.87}, "bottom": {"ionisation_energy": 4.37, "electron_affinity": -0.13}, "gap": 4.5}, "one-shot HSE06": {"top": {"ionisation_energy": 9.12, "electron_affinity": 3.4}, "bottom": {"ionisation_energy": 5.12, "electron_affinity": -0.6}, "gap": 5.72}}, "a_triplet's_energy_over_this_state_in_r²SCAN+rVV10": "about 4.3. "}, "r²SCAN+rVV10_structure": {"about": "Coordinations are Hoppe's effective ones, with their weighted bond lengths. An anion's charge is Bader's, with its hydrogens'. A face's anions are those down to 1.2 Å under its outer layer of cations.", "space_group_within_0.05_A": "P1", "its_cut_leaves_two_like_faces": false, "the_crystal": {"coordination": 6.8, "bond_A": 2.139, "bader_charge_e": 2.67, "anions": ["4 O on 3 cations at 2.11 Å, -1.33 e", "4 O on 4 cations at 2.18 Å, -1.34 e"]}, "layers_of_cations_from_the_top": {"coordination": [5.1, 5.9, 6.3, 6.2, 6.3, 6.4, 6.4, 6.4, 6.5, 6.5, 6.5, 6.6, 6.6, 6.7, 6.6, 5.2], "bond_A": [2.073, 2.097, 2.131, 2.116, 2.122, 2.124, 2.124, 2.126, 2.126, 2.126, 2.127, 2.13, 2.126, 2.135, 2.128, 2.064], "bader_charge_e": [2.59, 2.64, 2.67, 2.67, 2.68, 2.67, 2.67, 2.67, 2.67, 2.67, 2.67, 2.67, 2.67, 2.67, 2.65, 2.57]}, "spacings_between_them_A": [1.492, 2.051, 1.838, 1.809, 1.854, 1.839, 1.832, 1.84, 1.838, 1.832, 1.832, 1.85, 1.714, 2.062, 1.346], "their_changes_from_the_crystal's_percent": [-18.0, 12.8, 1.1, -0.5, 2.0, 1.1, 0.8, 1.2, 1.1, 0.7, 0.7, 1.8, -5.7, 13.4, -26.0], "each_face's_anions_and_any_foreign_ones_inside": {"top": ["2 O on 2 cations at 2.01 Å, -1.25 e", "2 O on 3 cations at 2.11 Å, -1.31 e"], "bottom": ["1 O on 2 cations at 2.01 Å, -1.25 e", "3 O on 3 cations at 2.14 Å, -1.32 e"]}, "cell_A": [[5.039, 0.0, 0.0], [0.0, 7.304, 0.0], [0.0, 0.0, 42.4]], "fractional_positions": {"O": "0.8541 0.9319 0.8345; 0.3743 0.3302 0.8279; 0.8576 0.4534 0.8156; 0.4112 0.9457 0.8123; 0.3762 0.6458 0.7839; 0.9558 0.1501 0.7806; 0.8791 0.7620 0.7745; 0.4618 0.2038 0.7703; 0.9763 0.4373 0.7447; 0.4739 0.8894 0.7351; 0.9885 0.9826 0.7259; 0.5145 0.4614 0.7245; 0.0485 0.6716 0.6979; 0.4930 0.1656 0.6919; 0.9743 0.2692 0.6863; 0.5358 0.7187 0.6835; 0.9770 0.9362 0.6566; 0.5415 0.4273 0.6468; 0.4914 0.9698 0.6410; 0.0640 0.5349 0.6408; 0.0567 0.1977 0.6155; 0.4892 0.6879 0.6032; 0.9611 0.8008 0.5976; 0.5379 0.2233 0.5975; 0.9658 0.4557 0.5721; 0.5377 0.9475 0.5595; 0.0684 0.0647 0.5546; 0.4840 0.4815 0.5545; 0.0602 0.7160 0.5291; 0.4854 0.2078 0.5159; 0.5410 0.7395 0.5112; 0.9549 0.3254 0.5110; 0.9622 0.9759 0.4862; 0.5390 0.4676 0.4724; 0.4819 0.9982 0.4679; 0.0702 0.5856 0.4678; 0.0606 0.2351 0.4425; 0.4854 0.7273 0.4291; 0.5418 0.2571 0.4247; 0.9537 0.8458 0.4246; 0.9641 0.4951 0.3993; 0.5399 0.9867 0.3858; 0.4823 0.5161 0.3817; 0.0696 0.1027 0.3808; 0.0632 0.7555 0.3561; 0.4851 0.2463 0.3427; 0.5479 0.7735 0.3386; 0.9542 0.3611 0.3382; 0.9850 0.0103 0.3093; 0.5428 0.5050 0.2995; 0.4910 0.0301 0.2967; 0.0729 0.6211 0.2952; 0.0623 0.2811 0.2711; 0.4743 0.7647 0.2569; 0.5470 0.2830 0.2530; 0.9465 0.8678 0.2508; 0.9912 0.5326 0.2213; 0.5254 0.0213 0.2141; 0.4884 0.5351 0.2129; 0.0481 0.1316 0.2120; 0.9941 0.8085 0.1791; 0.4249 0.2732 0.1702; 0.4772 0.7837 0.1696; 0.9151 0.3953 0.1655", "Hf": "0.6670 0.1639 0.8155; 0.1842 0.4037 0.7886; 0.7553 0.6794 0.7298; 0.2656 0.9303 0.6909; 0.7565 0.1821 0.6488; 0.2760 0.4404 0.6039; 0.7487 0.6998 0.5610; 0.2759 0.9588 0.5179; 0.7476 0.2177 0.4744; 0.2776 0.4774 0.4312; 0.7475 0.7363 0.3879; 0.2819 0.9934 0.3446; 0.7436 0.2537 0.3014; 0.2881 0.5066 0.2590; 0.7225 0.7688 0.2140; 0.2730 0.0202 0.1779", "Zr": "0.6849 0.7165 0.8152; 0.2171 0.9267 0.7717; 0.7496 0.2155 0.7338; 0.2807 0.4491 0.6859; 0.7556 0.7116 0.6427; 0.2759 0.9722 0.6001; 0.7483 0.2298 0.5563; 0.2758 0.4896 0.5129; 0.7483 0.7492 0.4696; 0.2765 0.0084 0.4262; 0.7496 0.2676 0.3831; 0.2741 0.5262 0.3400; 0.7497 0.7817 0.2959; 0.2509 0.0438 0.2575; 0.7264 0.2965 0.2052; 0.2083 0.5536 0.1778"}}, "notes_on_the_results": {"doubts": ["By formal charges, the crystal's polarisation and any moved ions leave over 11 μC/cm² on each face. So its energy and stress include those of the field and the changed polarisation throughout it, and aren't its faces' own.", "Any faces with which it leaves its phase are passed over, so its faces needn't be those that it has at other thicknesses.", "No barrier towards the lower film was calculated, so this one may only rest on a shoulder on the way there."]}, "run_times": ["a crystal's r²SCAN+rVV10 relaxation in VASP, with steps from PET-MAD, 5 runs (12 to 24 atoms): 246 to 776 s each on 16 vCPUs (AMD EPYC, Intel Xeon).", "a search of the faces with the learned potential PET-MAD, 2 runs (96 atoms): 730 to 894 s each on 16 vCPUs (AMD EPYC).", "a film's r²SCAN+rVV10 relaxation in VASP, with steps from PET-MAD, 9 runs (96 atoms): 941 to 8,477 s each on 32 vCPUs (AMD EPYC, Intel Xeon).", "relaxations with the learned potential PET-MAD, 3 runs (96 atoms): 241 to 375 s each on 8 vCPUs (AMD EPYC).", "a film's single points in VASP, in r²SCAN+rVV10, r²SCAN, PBEsol and the LDA, with Bader's charges by critic2 (96 atoms): 2,486 s on 32 vCPUs (AMD EPYC).", "a film's r²SCAN+rVV10 single point in VASP, as a triplet (96 atoms): 7,130 s on 32 vCPUs (AMD EPYC).", "a film's one-shot HSE06 single point in VASP, after one in r²SCAN+rVV10 (96 atoms): 2,278 s on 32 vCPUs (AMD EPYC).", "a crystal's single points in VASP, in r²SCAN+rVV10, r²SCAN, PBEsol and the LDA, with Bader's charges by critic2 (12 atoms): 143 s on 8 vCPUs (Intel Xeon).", "a crystal's one-shot HSE06 single point in VASP, after one in r²SCAN+rVV10, 3 runs (12 atoms): 174 to 288 s each on 8 vCPUs (AMD EPYC).", "a crystal's single points in VASP, in r²SCAN+rVV10, r²SCAN, PBEsol and the LDA, with Bader's charges by critic2, 2 runs (12 atoms): 169 to 322 s each on 16 vCPUs (AMD EPYC)."]}